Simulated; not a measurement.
{"formula": "Ca3Gd4O9", "space_group": "R3", "property": "relaxed structure and formation energy", "method": {"name": "r²SCAN", "program": "dft", "known_error": "On oxides and halides in our tests, it missed measured formation enthalpies by 0.07 eV per atom and volumes by 1% on average. Its competing phases and elements may have used any of our builds. Put on one zero, their energies agreed within 0.13 meV per atom in nine of ten, but about one magnetic run in fifty ended in another state."}, "notes": ["The hull is built from a list of measured and predicted phases of these elements, in the same method. Most of those were relaxed by a learned potential and then loosely by DFT, which in a few left the potential's cell as it was.", "A label such as Ca1 counts that element's sites, in the structure's order.", "The formation energy is relative to fcc Ca, ferromagnetic hcp Gd and O₂ molecules.", "Our list of phases has no other structure of this formula, so none was compared.", "Its gap is called direct or indirect in the zone of the magnetic cell, which is twice as large as the crystal's primitive cell and folds its bands.", "The gap in r²SCAN is typically 20 to 30% too narrow, by our tests.", "r²SCAN can choose the wrong magnetic order, or give one to a crystal that really has none."], "caution": "Some of these results are doubtful; see the notes after them.", "values": {"formation_energy_eV_per_atom": -3.39, "energy_above_hull_meV_per_atom": 143, "cohesive_energy_eV_per_atom": 6.38, "band_gap_eV": 3.89, "gap_is_direct": true, "least_direct_gap_eV": 3.89, "density_g_per_cm3": 5.92, "volume_Å3_per_atom": 15.65, "magnetic_order": "antiferromagnetic", "kind_of_order_is_decided_in_this_method": false, "net_moment_μB_per_formula_unit": 0.0, "dimensions_of_bonding": 3, "is_polar": true, "nearest_neighbours_Å": {"Gd–O": 2.21, "Ca–O": 2.27}, "neighbours": {"Ca1, Ca2 and Ca3": "6 O (3 at 2.27 to 2.32 and 3 at 2.65 to 2.75 Å) [CaO₆ octahedron, uneven bonds, angles 71 to 112°]", "Gd1 and Gd2": "6 O at 2.24 to 2.41 Å", "Gd3": "6 O (3 at 2.21 and 3 at 2.66 Å) [distorted GdO₆ trigonal prism]", "Gd4": "6 O (3 at 2.26 and 3 at 2.30 Å) [GdO₆ octahedron]", "O1": "3 Gd (1 at 2.21, 1 at 2.37 and 1 at 2.41 Å) and 1 Ca at 2.31 Å", "O2": "2 Gd at 2.24 and 2.26 Å and 3 Ca (1 at 2.27, 1 at 2.65 and 1 at 2.69 Å)", "O3": "3 Gd (1 at 2.24, 1 at 2.30 and 1 at 2.66 Å) and 2 Ca at 2.32 and 2.75 Å"}, "shortest_distances_of_other_pairs_Å": {"Ca–Gd": 3.23, "Gd–Gd": 3.23, "Ca–Ca": 3.61}, "lowest_mixture_of_other_formulas": [{"formula": "Gd2O3", "space_group": "Ia-3", "share_of_atoms": 0.625, "formation_energy_eV_per_atom": -3.722, "structure_is_from": "the Materials Project"}, {"formula": "CaO", "space_group": "Fm-3m", "share_of_atoms": 0.375, "formation_energy_eV_per_atom": -3.219, "structure_is_from": "the Materials Project"}], "energy_above_that_mixture_meV_per_atom": 143}, "structure": {"cell": {"a": 5.839, "c": 25.449}, "sites": [["Ca", "3a", 0, 0, 0], ["Ca", "3a", 0, 0, 0.1812], ["Ca", "3a", 0, 0, 0.5652], ["Gd", "3a", 0, 0, 0.3083], ["Gd", "3a", 0, 0, 0.4352], ["Gd", "3a", 0, 0, 0.7425], ["Gd", "3a", 0, 0, 0.8732], ["O", "9b", 0.023, 0.6506, 0.0372], ["O", "9b", 0.0411, 0.3372, 0.9236], ["O", "9b", 0.0436, 0.7079, 0.485]], "relaxed_in": "r²SCAN", "before_relaxation": {"source": "a guess, made by putting other elements into a known structure and scaling its cell", "space_group": "R3", "cell": {"a": 5.902, "c": 23.529}, "sites": [["Ca", "3a", 0, 0, 0], ["Ca", "3a", 0, 0, 0.1666], ["Ca", "3a", 0, 0, 0.5761], ["Gd", "3a", 0, 0, 0.3039], ["Gd", "3a", 0, 0, 0.4252], ["Gd", "3a", 0, 0, 0.7429], ["Gd", "3a", 0, 0, 0.8647], ["O", "9b", 0.018, 0.5963, 0.0311], ["O", "9b", 0.0944, 0.3356, 0.917], ["O", "9b", 0.0957, 0.7489, 0.4731]]}}, "notes_on_the_results": {"notes": ["DFT reaches this structure both by itself and after a learned potential has taken the relaxation's first steps. No distortion of lower symmetry was looked for, except any that an order of spins or orbitals brings, so the crystal may be unstable against one.", "The lowest orders that were compared lie within 1 meV per magnetic atom of each other, so in this method the crystal would order only below about 10 K, if at all, unless other pairs of spins couple more strongly.", "The crystal's relaxation moved far from the starting structure.", "Through its 6 O, Ca1 shares a face with 1 Gd, edges with 3 Gd, and corners with 6 Ca (Ca–O–Ca 118 to 148°) and 6 Gd. Through their 6 O, Ca2 and Ca3 each share a face with 1 Gd, edges with 3 Ca and 3 Gd, and corners with 3 Ca (Ca–O–Ca 118 to 148°) and 6 Gd. Through its 6 O, each Gd shares faces with 0 to 1 Ca and 1 Gd, edges with 0 to 6 Ca and 0 to 3 Gd, and corners with 0 to 9 Ca and 3 to 6 Gd (Gd–O–Gd 135 to 143°).", "The magnetic order is undecided, since the lowest states are too close to rank with confidence.", "The gap depends on the order: in r²SCAN and on the same k-points, another state, with a net moment of 14.0 μB per formula unit, has a gap that is 0.17 eV narrower."]}, "run_times": {"relaxation_and_ground_state": ["The learned potential PET-OMat, first guess at the structure, which DFT may not use (16 atoms): 10 s on 4 vCPUs (AMD EPYC).", "r²SCAN single point, 13 runs (16 atoms, spin-polarised): from 14 s (49 k-points, light settings) to 22 s (50 k-points, light settings) on 4 vCPUs (AMD EPYC), summing to 3.9 min.", "r²SCAN single point, 33 runs (spin-polarised): from 8 s (32 atoms, 25 k-points, light settings) to 28 s (32 atoms, 98 k-points) on 16 vCPUs (AMD EPYC), summing to 8.8 min.", "r²SCAN relaxation, 5 runs (16 atoms, spin-polarised): from 11 s (49 k-points, 2 steps) to 17 s (32 k-points, 2 steps) on 16 vCPUs, summing to 73 s.", "r²SCAN single point with band energies, 2 runs (32 atoms, 98 k-points, spin-polarised): 50 s (bands at 26 k-points) and 57 s (bands at 25 k-points) on 16 vCPUs (AMD EPYC).", "Together these used 3.4 vCPU-hours."]}}